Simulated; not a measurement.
{"formula": "Y4MgZn", "space_group": "P4/mmm", "property": "magnetic moments under pressure", "method": {"name": "r²SCAN, from cells of slightly less and more volume with the shape and atoms relaxed, at 0 K", "program": "dft", "known_error": "In our tests of r²SCAN on three strongly magnetic metals, the net moment's fall with pressure was within 12% of the measured one in two of them, but three times too small in YFe₂, and in 29 crystals whose d ln m/d ln V was 1 or more, another meta-GGA found no magnetic order in half, and typically differed by a factor of two in the rest."}, "notes": ["The remaining notes are on the crystal's structure and ground state.", "r²SCAN can give a metal moments that are too large, or that the real one lacks, and can choose the wrong order."], "caution": "The crystal's structure or ground state is in some doubt; see the notes after the results.", "values": {"log_moment_slope_with_log_volume": -0.1, "hydrostatic_bulk_modulus_GPa": 46.4}, "structure": {"cell": {"a": 3.63, "c": 12.786}, "sites": [["Y", "2g", 0, 0, 0.3624], ["Y", "2h", 0.5, 0.5, 0.1665], ["Mg", "1a", 0, 0, 0], ["Zn", "1d", 0.5, 0.5, 0.5]], "relaxed_in": "r²SCAN", "starting_structure": "a calculated one from the Alexandria database"}, "ground_state": {"method": "r²SCAN", "program": "dft", "energy_above_hull_meV_per_atom": 29, "magnetic_order": "antiferromagnetic", "kind_of_order_is_decided_in_this_method": false}, "notes_on_the_results": {"notes": ["With 2% less and more volume (steps of 0.02 in ln V), and the shape and atoms relaxed, in the same magnetic order, the pressure changes by +0.96 and −0.89 GPa, which is a bulk modulus of 46.4 GPa. Each 1% of volume changes a by 0.28% and c by 0.44%.", "The integral of the spin density's size, which is 0.39 μB per atom, changes by +0.16% when squeezed and by −0.24% when stretched, so d ln m/d ln V is −0.10.", "The remaining notes are on the crystal's structure and ground state.", "The magnetic order is undecided, since the lowest states are too close to rank with confidence."]}, "run_times": {"this_property": ["r²SCAN relaxation in a fixed cell, 5 runs (12 atoms, 256 k-points, spin-polarised): from 16 s (1 step) to 41 s (3 steps) on 16 vCPUs (Intel Xeon), summing to 2.4 min."]}}